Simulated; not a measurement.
{"formula": "BaHfZnAs3", "space_group": "P2_1/m", "property": "plasma frequency and Fermi velocity", "method": {"name": "r²SCAN+rVV10", "program": "The DFT code and BoltzTraP2 26.3.1", "known_error": "In our tests on 28 metals, its plasma frequencies missed the measured ones by 13% in the median and were mostly too high, most of all in the magnets Fe and FeSn, at 1.7 and 2.6 times the measured."}, "notes": ["BoltzTraP2 interpolated the bands from 3984 irreducible k-points. The sums over the Fermi surface are at 300 K, without spin–orbit coupling. The plasma frequency is Drude's, unscreened. All electrons are taken to have one mean free path λ, which isn't calculated. Correlations that make electrons heavier are left out."], "values": {"plasma_frequency_eV": 2.43, "rms_fermi_velocity_1e5_m_per_s": 3.76, "resistivity_times_mean_free_path_1e-16_ohm_m2": 35.2, "lowest_plasma_frequency_eV": 1.48, "highest_plasma_frequency_eV": 3.13, "resistivity_times_mean_free_path_along_best_axis_1e-16_ohm_m2": 23.0, "resistivity_times_mean_free_path_along_worst_axis_1e-16_ohm_m2": 98.3}, "structure": {"cell": {"a": 8.533, "b": 3.994, "c": 9.366, "beta": 111.21}, "sites": [["Ba", "2e", 0.2208, 0.25, 0.2507], ["Hf", "2e", 0.6786, 0.25, 0.1426], ["Zn", "2e", 0.088, 0.25, 0.5999], ["As", "2e", 0.1117, 0.25, 0.87], ["As", "2e", 0.5296, 0.25, 0.8374], ["As", "2e", 0.7612, 0.25, 0.4527]], "relaxed_in": "r²SCAN+rVV10", "starting_structure": "a calculated one from the Alexandria database"}, "ground_state": {"method": "r²SCAN+rVV10", "program": "dft", "energy_above_hull_meV_per_atom": 65, "magnetic_order": "none"}, "notes_on_the_results": {"notes": ["The plasma frequency is 3.13 eV along b, 2.41 at 11° from [101] and 1.48 at 5° from [10−1], with a root mean square of 2.43. On their own k-mesh, these sums have 0.40 states per eV and atom at the Fermi level.", "The resistivity times λ is 23.0 × 10⁻¹⁶ Ω m² along b, 31.8 at 7° from [101] and 98.3 at 2° from [10−1], with a harmonic mean of 35.2."]}, "run_times": {"this_property": ["r²SCAN+rVV10 single point with band energies, 10 runs (12 atoms, 144 k-points): from 20 s (bands at 511 k-points) to 3.0 min (bands at 1,992 k-points) on 16 vCPUs, summing to 10 min.", "BoltzTraP2, band interpolation and Boltzmann transport, 4 runs (12 atoms, 5 bands): from 4 s (74 irreducible k-points) to 15 s (1,422 irreducible k-points) on 4 vCPUs (AMD EPYC), summing to 28 s.", "BoltzTraP2, band interpolation and Boltzmann transport (12 atoms, 5 bands, 3,984 irreducible k-points): 36 s on 32 vCPUs (AMD EPYC).", "Together these used 3.1 vCPU-hours."]}}